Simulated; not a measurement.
{"formula": "Sr2PaCl8", "space_group": "C2/m", "property": "effective masses", "method": {"name": "r²SCAN+rVV10 without spin–orbit coupling or phonons, as the bare bands' conductivity masses, averaged over each edge's carriers at 300 K", "program": "The DFT code and BoltzTraP2 26.3.1"}, "notes": ["A carrier's mass is the harmonic mean over directions.", "The distance to the next band is the least at one k-point, among the states within 0.1 eV of the edge.", "A density-of-states mass is that of one band with both spins which would hold as many carriers.", "The moments are held in their order, which a real crystal may have lost at 300 K. Another order, even of nearly the same energy, can halve or double a heavy mass.", "Values are capped at 50 mₑ. A heavier mass is only rough, and the interpolation's noise can make it far too light.", "In reality an actinide's 5f bands are much changed by spin–orbit coupling and by correlation, which are left out, so the figures for any edge that is made of them are only a rough guide.", "Coordinates of k are in the reciprocal axes of the conventional cell.", "The remaining notes are on the crystal's structure and ground state.", "Few compounds of Pa have been made, so a missing competing phase is likelier than usual.", "A partly filled 5f shell has several states in r²SCAN, and a calculation can end in one that is up to 0.1 eV per atom above the lowest, with another gap and another ranking of the magnetic orders.", "r²SCAN puts the filled 5f levels of protactinium too high and the empty ones too low, so the real gap may be much wider than r²SCAN's, as it was by 1.5 to 2 eV in our tests of three dioxides.", "With spin–orbit coupling a gap in r²SCAN+rVV10 is usually too narrow, so it needn't be nearer the real one than the gap without.", "r²SCAN+rVV10 can choose the wrong magnetic order, or give one to a crystal that really has none."], "caution": "Some of these results are doubtful; see the notes after them.", "structure": {"cell": {"a": 12.327, "b": 9.432, "c": 5.914, "beta": 108.96}, "sites": [["Sr", "4i", 0.3469, 0, 0.6278], ["Pa", "2a", 0, 0, 0], ["Cl", "4i", 0.1283, 0, 0.7276], ["Cl", "4i", 0.4085, 0, 0.1877], ["Cl", "8j", 0.1481, 0.1936, 0.2515]], "relaxed_in": "r²SCAN+rVV10", "starting_structure": "a calculated one from the Alexandria database"}, "values": {"electron_mass_mₑ": 9.5, "electron_masses_by_direction_mₑ": {"at 25° from [101]": 5.7, "along b": 11, "at 15° from [10−1]": 20}, "electron_density_of_states_mass_mₑ": 5.3, "effective_density_of_conduction_states_at_300_K_per_cm3": 3e+20, "conduction_bottom_at": "zone-boundary point k = (1, 0, 0)", "distance_to_the_next_conduction_band_of_its_spin_eV": 0.0, "distance_to_the_conduction_bottom_of_the_other_spin_eV": 0.47, "hole_mass_mₑ": "over 50", "hole_masses_by_direction_mₑ": {"along c": "over 50", "along b": "over 50", "normal to the bc plane": "over 50"}, "hole_density_of_states_mass_mₑ": 19, "effective_density_of_valence_states_at_300_K_per_cm3": 2.1e+21, "valence_top_at": "zone-boundary point k = (0.5, 0.5, 0)", "distance_to_the_next_valence_band_of_its_spin_eV": 2.53, "distance_to_the_valence_top_of_the_other_spin_eV": 2.53}, "ground_state": {"method": "r²SCAN+rVV10", "program": "dft", "energy_above_hull_meV_per_atom": 55, "magnetic_order": "ferromagnetic", "kind_of_order_is_decided_in_this_method": false}, "notes_on_the_results": {"notes": ["The valence band comes within 0.02 eV of its top at the zone-boundary point k = (1, 0, 0) too.", "Holes, whose edge lies at the zone-boundary point k = (0.5, 0.5, 0): 120 mₑ along c, 1800 along b and 33000 normal to the bc plane, with a harmonic mean of 340. Their band comes within 0.02 eV of that edge at the zone-boundary point k = (1, 0, 0), where the gap counts as direct. Their density-of-states mass, that of one band with both spins which would hold as many carriers as all their valleys do, is 18.9 mₑ. At the edge's own wavevector, the next band of its spin lies 2.58 eV lower. Among the states within 0.1 eV of the edge, that vertical distance falls to about 2.53 eV. The other spin's edge lies about 2.53 eV lower.", "The gap of these bands, 1.18 eV, is well under HSE06's, 3.32, so their edges may be other states than the real ones, or have other shapes.", "The remaining notes are on the crystal's structure and ground state.", "The ground state's moments on protactinium are the spins alone, without the orbital moments that spin–orbit coupling brings. The real moments on protactinium, and their order, may be quite different, or they may vanish.", "The magnetic order is undecided, since the lowest states are too close to rank with confidence.", "The gap depends on the order: in r²SCAN+rVV10 and on the same k-points, another state, with opposed spins and no net moment, has a gap that is 0.07 eV wider."], "on_the_method": {"known_error": "We have no test on magnets or on bands as narrow as its electrons' and holes', whose masses depend strongly on the functional, and whose real carriers often hop as small polarons."}}, "run_times": {"this_property": ["r²SCAN+rVV10 single point with band energies, 5 runs (11 atoms, 144 k-points, spin-polarised): from 11 s (bands at 1 k-point) to 45 s (bands at 320 k-points) on 16 vCPUs (Intel Xeon), summing to 2.5 min.", "BoltzTraP2, band interpolation and Boltzmann transport (11 atoms, 8 bands, 276 irreducible k-points): 5 s on 4 vCPUs (AMD EPYC).", "Together these used 40 vCPU-minutes."]}}